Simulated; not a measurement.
{"formula": "SrIn2(P2O7)2", "space_group": "C2/c", "property": "orbital make-up of the electronic states", "method": {"name": "r²SCAN, with Löwdin's projections of the states", "program": "our DFT code", "known_error": "In our tests on 61 crystals, our DFT code and VASP agreed within 0.05 eV on a centre and 1 point on a share nine times in ten, but another choice of orbitals often changes a share by 10 to 60% of itself, and typically moves a centre by 0.1 eV, or by 0.3 for an early metal's d and 0.7 for a metal's p."}, "notes": ["Our DFT code projects the states on free atoms' orbitals, made orthogonal by Löwdin's method, and our own script averages over energy, so counts and shares are approximate.", "A shell's centre is the mean energy of the middle 80% of its filled states, over all its element's atoms, and its marks are the means around their 10% and 90% points. Its count includes its share of the bonds, so a formally empty shell has one too.", "What a shell has below the lowest energy that is counted, as in the 2s bands of N, O and F, is left out, so its count can be short.", "Energies are from the valence-band top, and states are counted down to −12 eV, or −17 for In 5s. A shell may have gaps between its marks, so its centre is a mean and needn't be a level. Weight in a distant band can pull a mark far out, and the centre too.", "The shares of the highest filled and the lowest empty state are means over any states that are degenerate with them. Those within 0.3 eV can differ, since a flatter band nearby can outweigh that state.", "The empty d shell of Sr is projected on for the shares, and not for the counts.", "The d shell of Sr is wide enough to take in part of the neighbours' states, so its weight in the filled states can be too high.", "These states are calculated without spin–orbit coupling, which would split In 5p.", "The remaining notes are on the crystal's structure and ground state.", "The gap in r²SCAN is typically 20 to 30% too narrow, by our tests."], "caution": "Some of these results are doubtful; see the notes after them.", "structure": {"cell": {"a": 16.398, "b": 6.59, "c": 10.183, "beta": 92.24}, "sites": [["Sr", "4e", 0, 0.2194, 0.25], ["In", "8f", 0.1169, 0.2922, 0.6193], ["P", "8f", 0.0785, 0.302, 0.923], ["P", "8f", 0.1774, 0.0325, 0.3572], ["O", "8f", 0.0061, 0.1587, 0.9023], ["O", "8f", 0.0733, 0.4144, 0.0528], ["O", "8f", 0.0877, 0.4369, 0.803], ["O", "8f", 0.1261, 0.1955, 0.4214], ["O", "8f", 0.1405, 0.0055, 0.7186], ["O", "8f", 0.1613, 0.1723, 0.9383], ["O", "8f", 0.2331, 0.4281, 0.6344]], "relaxed_in": "r²SCAN", "starting_structure": "a calculated one from the Open Quantum Materials Database"}, "values": {"filled_shells": {"In 5s": {"electrons_per_atom": 0.5, "centre_eV": -6.29, "lower_mark_eV": -8.1, "upper_mark_eV": -2.7}, "In 5p": {"electrons_per_atom": 0.7, "centre_eV": -4.64, "lower_mark_eV": -7.0, "upper_mark_eV": -2.0}, "P 3p": {"electrons_per_atom": 1.1, "centre_eV": -5.15, "lower_mark_eV": -8.3, "upper_mark_eV": -2.5}, "O 2p": {"electrons_per_atom": 5.0, "centre_eV": -2.73, "lower_mark_eV": -6.4, "upper_mark_eV": -0.6}}, "shares_within_0.3_eV_of_the_valence_band_top_percent": {"O 2p": 98, "the rest": 1}, "shares_within_0.3_eV_of_the_conduction_band_bottom_percent": {"In 5s": 43, "O 2p": 9, "In 5p": 2, "P 3p": 1, "the rest": 44}, "shares_of_the_highest_filled_state_percent": {"O 2p": 98, "the rest": 2}, "shares_of_the_lowest_empty_state_percent": {"In 5s": 42, "O 2p": 7, "In 5p": 1, "P 3p": 1, "the rest": 49}}, "ground_state": {"method": "r²SCAN", "program": "our DFT code", "energy_above_hull_meV_per_atom": 0, "magnetic_order": "none"}, "notes_on_the_results": {"notes": ["The rest of the states lies in shells that aren't named, such as most elements' outer s, or in no orbital, as between the atoms. At the conduction-band bottom it is so large that the named shells are a poor description. Most metals' empty p shells aren't projected on, so their neighbours' counts and shares take in part of that weight."]}, "run_times": {"this_property": ["Our DFT code, r²SCAN single point with density of states, 2 runs (42 atoms, 48 k-points, 486-point k-mesh for the density of states): 1.9 to 2.0 min each on 16 vCPUs (AMD EPYC).", "Of these, the runs added for the analysis of the shells (methods run: r²SCAN) used 31 vCPU-minutes.", "Of these, the runs added for the analysis of the band edges (methods run: r²SCAN) used 33 vCPU-minutes.", "A calculation may also rest on runs that weren't added for it."]}}